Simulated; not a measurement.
{"kind": "a ferroelectric domain wall in a random alloy", "material": "Al₀.₅₀₀Mg₀.₂₅₀Zr₀.₂₅₀N", "phase": "wurtzite (P6₃mc), whose non-polar parent has flat hexagonal layers. That phase is assumed, and needn't be the stable one, nor switch in practice", "condition": "on its own relaxed lattice", "wall": "180° wall on (11-20), the armchair inversion boundary", "method": "Plane-wave PAW DFT at 0 K, with no applied field and no zero-point energy, in the DFT code, whose builds are named with the runs below. The main method is r²SCAN+rVV10, on whose forces the structures were relaxed. The periodic cell has 240 sites and two walls, and is 25 Å long. It holds one random arrangement (number 1), with the guests spread evenly over the planes, and its lattice is the single domain's, relaxed in the host's shape. The wall's energy is the mean of four walls, from two cells in which the domains have changed places, so that the alloy's local preference for either domain cancels. One wall was then put at four places, 1.7 Å apart, which climbing elastic bands join, with the wall held flat, so that all the rows of atoms in one plane reverse together. A wall that moves row by row meets lower barriers. The learned potential PET-MAD proposed starts and steps. It relaxed 6 shaken copies of each single domain, 11 of each place of the wall and several starting paths for each band, and DFT tried the lowest. A copy of a single domain in which a row had reversed wasn't counted, though in a rich alloy one can be lower. The values in r²SCAN, PBEsol, LDA and HSE06 are single points on the main method's structures, stretched as each one's lattice of the pure host is, which tend to agree better than separate relaxations would. In a rich alloy the pure host's stretch leaves the other methods under stress. The DFT code's energies are on a shifted 2×2×1 k-mesh, at a cutoff of 540 eV (510 in HSE06). Its search for lower electronic states was on for each of those points, which were closed shells, without spin.", "numerical_checks": "One arrangement in a small cell is only a sample. Along one series of AlScN the wall's energy strayed from a smooth trend by up to about 20%. Barriers hold only for the cell that is named, since in AlN eight lone defects' effects on one changed by 100% of their mean size, on average, in a cell of twice the area.", "series": ["The 180° wall on (11-20), the armchair inversion boundary, in AlN alloyed with Mg and Zr in the ratio 1:1, in arrangement 1, changing the share of its Al that is replaced", "The 180° wall on (11-20), the armchair inversion boundary, in AlN with about 50% of its Al replaced, in arrangement 1, changing the guests"], "lab_check": "No measured barrier or binding energy was found, nor any directly measured wall energy, so those are unchecked. The main method met five of six marks on walls' structure and gap, which were set beforehand. At GaN's (10-10) wall one domain's Ga layers lie 7.5 pm along c from the other's N layers, against a measured 8 ± 1 (7% less), and the wall expands by 4.7 pm, against 0 ± 4, which is the miss (1.7% of the planes' spacing; Labat et al., doi:10.1021/acsnano.5b03857). That plane is lower than (11-20), as is seen. The gap there is unchanged within 0.4%, where luminescence suggests a fall of 0.55% (arXiv:1607.04036). That met its mark only barely, so small changes of a gap shouldn't be trusted. In GaN with 31% Sc, the steps between facing columns are 2% larger for the metals, and 15% smaller for N, than those imaged in a film that its authors modelled at that share (arXiv:2312.08645).", "doubts": ["Some of these results are doubtful; see the notes after them."], "wall_energy_mJ_per_m2": {"r²SCAN+rVV10": 173, "r²SCAN": 167, "PBEsol": 162, "LDA": 170, "HSE06": 162}, "mean_barrier_of_the_three_steps_in_both_directions_mJ_per_m2": {"r²SCAN+rVV10": 105, "r²SCAN": 106, "PBEsol": 93, "LDA": 98, "HSE06": 103}, "agreement": "The methods agree on the sign of the wall's energy, and span 6% of the largest value. The methods agree on the sign of the mean barrier to one step of the wall, and span 12% of the largest value.", "frame": "The wall lies in the xy plane, with the domain A above it and B below, and a step moves it upwards, so that B grows. From the non-polar parent, A's cations are shifted against its anions towards +x, and B's towards −x, and at a 90° wall both towards +z as well. A row is a line of atoms along x.", "steps": [{"band": 1, "cations_in_the_rows_that_reverse": {"Al": 4, "Mg": 2, "Zr": 2}, "barrier_upwards_and_downwards_eV": {"r²SCAN+rVV10": [0.619, 0.668], "r²SCAN": [0.63, 0.68], "PBEsol": [0.575, 0.642], "LDA": [0.571, 0.643], "HSE06": [0.617, 0.676]}}, {"band": 2, "cations_in_the_rows_that_reverse": {"Mg": 2, "Al": 4, "Zr": 2}, "barrier_upwards_and_downwards_eV": {"r²SCAN+rVV10": [1.173, 0.968], "r²SCAN": [1.188, 0.985], "PBEsol": [1.041, 0.866], "LDA": [1.084, 0.896], "HSE06": [1.154, 0.956]}}, {"band": 3, "cations_in_the_rows_that_reverse": {"Al": 4, "Mg": 2, "Zr": 2}, "barrier_upwards_and_downwards_eV": {"r²SCAN+rVV10": [0.499, 0.595], "r²SCAN": [0.514, 0.594], "PBEsol": [0.437, 0.48], "LDA": [0.445, 0.533], "HSE06": [0.493, 0.555]}}], "in_r²SCAN+rVV10": {"lattice_Å": {"a": 3.33, "c": 4.988}, "shift_between_the_domains_as_a_share_of_the_pure_host's": 0.825, "wall's_area_in_the_cell_Å2": 115.1, "pure_host's_wall_energy_mJ_per_m2": 299, "bonds_and_charges": {"about": "An ion's neighbours are the counter-ions within 1.27 times the mean of its three shortest bonds.", "in_a_single_domain": {"Al": {"ions_by_number_of_neighbours": {"4": 60}, "shortest_mean_longest_bond_Å": [1.806, 1.917, 2.075], "least_and_most_Bader_charge": [2.48, 2.5]}, "N": {"least_and_most_Bader_charge": [-2.5, -1.85]}, "Mg": {"ions_by_number_of_neighbours": {"4": 30}, "shortest_mean_longest_bond_Å": [1.939, 2.076, 2.258], "least_and_most_Bader_charge": [1.68, 1.7]}, "Zr": {"ions_by_number_of_neighbours": {"4": 24, "5": 6}, "shortest_mean_longest_bond_Å": [1.946, 2.101, 2.6], "least_and_most_Bader_charge": [2.26, 2.31]}}, "within_2.9_Å_of_the_walls": {"Al": {"ions_by_number_of_neighbours": {"4": 32}, "shortest_mean_longest_bond_Å": [1.804, 1.913, 2.059], "least_and_most_Bader_charge": [2.48, 2.5]}, "N": {"least_and_most_Bader_charge": [-2.5, -1.92]}, "Mg": {"ions_by_number_of_neighbours": {"4": 15, "5": 1}, "shortest_mean_longest_bond_Å": [1.963, 2.09, 2.542], "least_and_most_Bader_charge": [1.69, 1.7]}, "Zr": {"ions_by_number_of_neighbours": {"4": 13, "5": 3}, "shortest_mean_longest_bond_Å": [1.966, 2.099, 2.577], "least_and_most_Bader_charge": [2.26, 2.33]}}}}, "gap_on_the_k-mesh,_which_misses_Γ,_in_a_single_domain_and_with_the_walls_eV": {"r²SCAN+rVV10": [2.45, 2.17], "HSE06": [3.23, 2.98]}, "structure_in_r²SCAN+rVV10": {"about": "The atoms within 2.9 Å of the plane where the domains were joined, in Å.", "cell": [[9.975, 0.0, 0.0], [0.0, 11.537, 0.0], [-0.006, 2.797, 25.026]], "atoms": ["Mg -0.215 4.803 -2.408", "Al 2.185 6.649 -2.525", "N 0.334 6.691 -2.584", "N 2.678 4.749 -2.385", "Zr -0.142 10.585 -2.670", "Al 2.227 1.044 -2.389", "N 0.333 1.128 -2.532", "N 2.642 10.709 -2.557", "Mg 4.795 4.820 -2.484", "Al 7.193 6.670 -2.443", "N 5.370 6.761 -2.339", "N 7.675 4.833 -2.417", "Zr 4.766 10.558 -2.611", "Al 7.248 0.967 -2.576", "N 5.384 0.943 -2.665", "N 7.657 10.580 -2.662", "Al -0.255 1.923 -0.824", "Al 2.324 3.683 -0.858", "N 0.387 3.692 -0.801", "N 2.737 1.875 -0.818", "Mg -0.131 7.543 -0.877", "Zr 2.266 9.529 -0.836", "N 0.117 9.593 -0.921", "N 2.727 7.464 -0.838", "Mg 4.844 1.808 -0.856", "Al 7.188 3.759 -0.945", "N 5.302 3.751 -0.845", "N 7.794 1.981 -1.092", "Al 4.698 7.592 -0.886", "Zr 7.367 9.448 -0.893", "N 5.112 9.476 -0.791", "N 7.719 7.480 -0.792", "Mg 0.253 10.642 0.911", "Al 2.907 0.884 0.828", "N -0.153 1.065 0.832", "N 2.379 10.610 0.805", "Zr 0.398 4.683 0.946", "Al 2.870 6.653 0.829", "N -0.201 6.639 0.973", "N 2.604 4.690 0.915", "Al 5.277 10.496 0.894", "Mg 7.734 0.950 0.804", "N 4.794 0.697 0.844", "N 7.243 10.498 0.806", "Zr 5.179 4.755 0.842", "Al 7.900 6.562 0.816", "N 4.779 6.820 0.859", "N 7.406 4.718 0.756", "Al 0.384 7.653 2.429", "Mg 2.898 9.596 2.477", "N -0.273 9.385 2.489", "N 2.273 7.587 2.318", "Al 0.387 1.747 2.486", "Al 2.985 3.581 2.561", "N -0.194 3.572 2.535", "N 2.374 1.804 2.477", "Al 5.335 7.615 2.449", "Zr 7.697 9.522 2.540", "N 5.079 9.503 2.560", "N 7.240 7.432 2.405", "Mg 5.270 1.633 2.562", "Zr 7.715 3.581 2.564", "N 4.900 3.700 2.615", "N 7.294 1.658 2.695"]}, "notes_on_the_results": {"doubts": ["As those two cells relaxed, 2 of their 120 rows moved by over a third of a reversal, so the walls aren't all flat."]}, "run_times": ["r²SCAN+rVV10 relaxation of the unit cell, with starts or steps proposed by the learned potential PET-MAD, and its Berry phases (4 atoms): 26 s on 8 vCPUs (AMD EPYC).", "r²SCAN+rVV10 relaxations and elastic bands of a clean wall in the DFT code, with starts or steps proposed by the learned potential PET-MAD (60 atoms): 322 s on 8 vCPUs (AMD EPYC).", "r²SCAN+rVV10 single points, with a search for lower electronic states (60 atoms): 61 s on 8 vCPUs (AMD EPYC).", "r²SCAN+rVV10 relaxations of the alloy's two single domains, in the DFT code, with starts or steps proposed by the learned potential PET-MAD (240 atoms): 802 s on 16 vCPUs (Intel Xeon 6975P-C).", "r²SCAN+rVV10 relaxations of the alloy with the wall at one place, in the DFT code, with starts or steps proposed by the learned potential PET-MAD, 5 runs (240 atoms): 399 to 758 s each on 16 vCPUs (AMD EPYC, Intel Xeon).", "r²SCAN+rVV10 elastic bands of one step of the wall, in the DFT code, with starts or steps proposed by the learned potential PET-MAD, 3 runs (240 atoms): 1,681 to 3,094 s each on 16 vCPUs (AMD EPYC, Intel Xeon).", "r²SCAN+rVV10 single points, with a search for lower electronic states (240 atoms): 3,113 s on 16 vCPUs (Intel Xeon).", "r²SCAN relaxation of the unit cell, with starts or steps proposed by the learned potential PET-MAD, and its Berry phases (4 atoms): 22 s on 8 vCPUs (AMD EPYC).", "r²SCAN single points, with a search for lower electronic states (240 atoms): 2,903 s on 16 vCPUs (Intel Xeon).", "PBEsol relaxation of the unit cell, with starts or steps proposed by the learned potential PET-MAD, and its Berry phases (4 atoms): 20 s on 8 vCPUs (AMD EPYC).", "PBEsol single points, with a search for lower electronic states (240 atoms): 444 s on 16 vCPUs (Intel Xeon).", "LDA relaxation of the unit cell, with starts or steps proposed by the learned potential PET-MAD, and its Berry phases (4 atoms): 17 s on 8 vCPUs (AMD EPYC).", "LDA single points, with a search for lower electronic states (240 atoms): 1,285 s on 16 vCPUs (Intel Xeon).", "HSE06 relaxation of the unit cell, with starts or steps proposed by the learned potential PET-MAD (4 atoms): 19 s on 8 vCPUs (AMD EPYC).", "HSE06 single points, with a search for lower electronic states (240 atoms): 17,130 s on 16 vCPUs (Intel Xeon)."]}